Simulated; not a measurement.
{"formula": "Ti3Cu4In", "space_group": "P4/mmm", "property": "orbital make-up of the electronic states", "method": {"name": "r²SCAN, with Löwdin's projections of the states", "program": "our DFT code", "known_error": "In our tests on 61 crystals, our DFT code and VASP agreed within 0.05 eV on a centre and 1 point on a share nine times in ten, but another choice of orbitals often changes a share by 10 to 60% of itself, and typically moves a centre by 0.1 eV, or by 0.3 for an early metal's d and 0.7 for a metal's p."}, "notes": ["Our DFT code projects the states on free atoms' orbitals, made orthogonal by Löwdin's method, and our own script averages over energy, so counts and shares are approximate.", "A shell's centre is the mean energy of the middle 80% of its filled states, over all its element's atoms, and its marks are the means around their 10% and 90% points. Its count includes its share of the bonds, so a formally empty shell has one too.", "Energies are from the Fermi level, and states are counted down to −12 eV, or −17 for Ti 3d, In 5s and In 5p. A shell may have gaps between its marks, so its centre is a mean and needn't be a level. Weight in a distant band can pull a mark far out, and the centre too.", "Densities of states are of both spins, and are converged to about 5%, except beside narrow peaks and in dips. Those at the Fermi level are averaged over about 0.1 eV, so beside a steep edge they take in its tail.", "The rest of the states lies in shells that aren't named, such as most elements' outer s, or in no orbital, as between the atoms. Most metals' empty p shells aren't projected on, so their neighbours' counts and shares take in part of that weight.", "These states are calculated without spin–orbit coupling, which would split In 5p.", "The remaining notes are on the crystal's structure and ground state.", "r²SCAN can give a metal moments that are too large, or that the real one lacks, and can choose the wrong order."], "caution": "The crystal's structure or ground state is in some doubt; see the notes after the results.", "structure": {"cell": {"a": 4.236, "c": 6.552}, "sites": [["Ti", "1a", 0, 0, 0], ["Ti", "1b", 0, 0, 0.5], ["Ti", "1c", 0.5, 0.5, 0], ["Cu", "4i", 0, 0.5, 0.2506], ["In", "1d", 0.5, 0.5, 0.5]], "relaxed_in": "r²SCAN", "starting_structure": "a calculated one from the Alexandria database"}, "values": {"filled_shells": {"Ti 3d": {"electrons_per_atom": 3.0, "centre_eV": -1.67, "lower_mark_eV": -4.3, "upper_mark_eV": -0.2}, "Cu 3d": {"electrons_per_atom": 9.7, "centre_eV": -3.45, "lower_mark_eV": -4.2, "upper_mark_eV": -2.5}, "In 5s": {"electrons_per_atom": 1.3, "centre_eV": -6.69, "lower_mark_eV": -8.8, "upper_mark_eV": -1.9}, "In 5p": {"electrons_per_atom": 3.0, "centre_eV": -3.45, "lower_mark_eV": -6.2, "upper_mark_eV": -0.7}}, "states_at_the_fermi_level_per_eV_per_atom": 0.56, "mean_states_per_eV_per_atom_in_ranges_from_the_fermi_level": {"−1.5 to 0 eV": 0.73, "−0.3 to 0 eV": 0.7, "0 to 0.3 eV": 0.53, "0 to 1.5 eV": 0.87}, "shares_at_the_fermi_level_percent": {"Ti 3d": 69, "Cu 3d": 10, "In 5p": 5, "In 5s": 1, "the rest": 15}, "states_at_the_fermi_level_per_eV_per_atom_of_its_element": {"Ti 3d": 1.03, "Cu 3d": 0.11, "In 5s": 0.033, "In 5p": 0.2}}, "ground_state": {"method": "r²SCAN", "program": "our DFT code", "energy_above_hull_meV_per_atom": 92, "magnetic_order": "ferromagnetic", "kind_of_order_is_decided_in_this_method": false}, "notes_on_the_results": {"notes": ["Within 1.5 eV of the Fermi level the density of states, per eV and atom and averaged over about 0.1 eV, is highest (1.26) at +1.05 eV. Within 1.5 eV of the Fermi level it is lowest (0.51) at +0.50 eV.", "The remaining notes are on the crystal's structure and ground state.", "The magnetic order is undecided, since the lowest states are too close to rank with confidence."]}, "run_times": {"this_property": ["Our DFT code, r²SCAN single point with density of states (8 atoms, 486 k-points, 2,560-point k-mesh for the density of states, spin-polarised): 38 s on 16 vCPUs (AMD EPYC)."]}}